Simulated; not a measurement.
{"formula": "Mn2NiAuN", "space_group": "P4/mmm", "property": "relaxed structure and formation energy", "method": {"name": "r²SCAN", "program": "dft", "known_error": "On magnetic metals in our tests, it missed measured formation enthalpies by 0.08 eV per atom and volumes by 2% on average. Its competing phases and elements may have used any of our builds. Put on one zero, their energies agreed within 0.13 meV per atom in nine of ten, but about one magnetic run in fifty ended in another state."}, "notes": ["A learned potential took the relaxation's first steps, and DFT finished it. No distortion of lower symmetry was looked for, except any that an order of spins or orbitals brings, so the crystal may be unstable against one.", "The values with spin–orbit coupling rest on a further run, with no atom moved and the spins started along c. All the others leave it out.", "The hull is built from a list of measured and predicted phases of these elements, in the same method. Most of those were relaxed by a learned potential and then loosely by DFT, which in a few left the potential's cell as it was.", "In our tests the cohesive energies of 22 transition metals missed by 0.4 eV per atom on average, and a compound carries its elements' errors in proportion.", "The states at the Fermi level are averaged over about 0.1 eV.", "Our list of phases has no other structure of this formula, so none was compared.", "r²SCAN can give a metal moments that are too large, or that the real one lacks, and can choose the wrong order.", "r²SCAN's large moments on Mn made several metals' volumes over 5% too large in our tests."], "values": {"formation_energy_eV_per_atom": -0.431, "energy_above_hull_meV_per_atom": 0, "cohesive_energy_eV_per_atom": 4.3, "band_gap_eV": 0.0, "states_at_fermi_level_per_eV_per_atom": 0.4, "unenhanced_sommerfeld_coefficient_mJ_per_K2_per_mol_of_atoms": 0.93, "density_g_per_cm3": 10.19, "volume_Å3_per_atom": 12.37, "magnetic_order": "antiferromagnetic", "kind_of_order_is_decided_in_this_method": true, "net_moment_μB_per_formula_unit": 0.0, "formation_energy_with_spin_orbit_eV_per_atom": -0.439, "band_gap_with_spin_orbit_eV": 0.0, "states_at_fermi_level_with_spin_orbit_per_eV_per_atom": 0.4, "dimensions_of_bonding": 3, "is_polar": false, "nearest_neighbours_Å": {"Ni–N": 1.91, "Mn–N": 2.01, "Mn–Au": 2.77}, "neighbours": {"Mn": "2 N at 2.01 Å (180° apart), 4 Ni at 2.77 Å, 4 Au at 2.77 Å and 4 Mn at 2.84 Å", "Ni": "2 N at 1.91 Å (180° apart), 8 Mn at 2.77 Å and 4 Au at 2.84 Å", "Au": "8 Mn at 2.77 Å and 4 Ni at 2.84 Å [cuboctahedron]", "N": "2 Ni at 1.91 Å and 4 Mn at 2.01 Å [NNi₂Mn₄ octahedron]"}, "shortest_distances_of_other_pairs_Å": {"Ni–Ni": 3.83, "Au–Au": 3.83}, "lowest_mixture_of_other_formulas": [{"formula": "MnN", "space_group": "Fm-3m", "share_of_atoms": 0.356, "formation_energy_eV_per_atom": -0.587, "structure_is_from": "the Materials Project"}, {"formula": "MnAu2", "space_group": "I4/mmm", "share_of_atoms": 0.267, "formation_energy_eV_per_atom": -0.299, "structure_is_from": "the Materials Project"}, {"formula": "MnNi3", "space_group": "Pm-3m", "share_of_atoms": 0.267, "formation_energy_eV_per_atom": -0.203, "structure_is_from": "the Materials Project"}, {"formula": "Mn3AuN", "space_group": "Pm-3m", "share_of_atoms": 0.111, "formation_energy_eV_per_atom": -0.504, "structure_is_from": "the Materials Project"}], "energy_above_that_mixture_meV_per_atom": -33}, "structure": {"cell": {"a": 4.02, "c": 3.826}, "sites": [["Mn", "2e", 0, 0.5, 0.5], ["Ni", "1a", 0, 0, 0], ["Au", "1c", 0.5, 0.5, 0], ["N", "1b", 0, 0, 0.5]], "relaxed_in": "r²SCAN", "before_relaxation": {"source": "a calculated one from the Open Quantum Materials Database", "space_group": "P4/mmm", "cell": {"a": 3.983, "c": 3.855}, "sites": [["Mn", "2e", 0, 0.5, 0.5], ["Ni", "1a", 0, 0, 0], ["Au", "1c", 0.5, 0.5, 0], ["N", "1b", 0, 0, 0.5]]}}, "notes_on_the_results": {"notes": ["The formation energy is relative to antiferromagnetic δ-Mn (lower in r²SCAN than its usual form), ferromagnetic fcc Ni, fcc Au and N₂ molecules.", "The relaxed crystal is itself among the listed phases, one from OQMD."]}, "run_times": {"relaxation_and_ground_state": ["The learned potential PET-OMat, first guess at the structure, which DFT may not use (5 atoms): 7 s on 4 vCPUs (Intel Xeon).", "r²SCAN single point, 13 runs (spin-polarised): from 8 s (5 atoms, 150 k-points) to 40 s (10 atoms, 720 k-points) on 4 vCPUs (AMD EPYC), summing to 3.3 min.", "r²SCAN single point, 3 runs (spin-polarised): from 13 s (20 atoms, 180 k-points, light settings) to 14 s (20 atoms, 192 k-points, light settings) on 16 vCPUs (AMD EPYC), summing to 40 s.", "r²SCAN relaxation (5 atoms, 600 k-points, spin-polarised, 6 steps): 20 s on 4 vCPUs (AMD EPYC).", "r²SCAN relaxation (10 atoms, 7×7×7 k-mesh, spin-polarised, 5 steps): 15 s on 16 vCPUs (AMD EPYC).", "r²SCAN single point with band energies (10 atoms, 720 k-points, bands at 160 k-points, spin-polarised): 22 s on 16 vCPUs (AMD EPYC).", "r²SCAN single point with density of states (10 atoms, 144 k-points, 1,152-point k-mesh for the density of states, spin-polarised): 15 s on 16 vCPUs (AMD EPYC).", "r²SCAN+SOC single point with density of states (10 atoms, 144 k-points, 1,152-point k-mesh for the density of states): 28 s on 16 vCPUs (AMD EPYC).", "Together these used 47 vCPU-minutes."]}}